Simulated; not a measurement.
{"formula": "KNbS4", "space_group": "C2/c", "property": "vacancy", "of": {"defect": "Nb vacancy", "charge": 0}, "method": {"name": "r²SCAN+rVV10 supercell, relaxed in a fixed cell", "program": "dft", "known_error": "In 25 pure metals the vacancy's energy was 0.3 eV from the measured one on average and up to 1.1 eV off, and five vacancies other than O's in compounds with a gap were 0.2 to 1.1 eV too low; no alloy or metallic compound was checked, and of magnetic compounds only two oxides, whose O vacancies were 0.3 and 0.9 eV too high."}, "notes": ["Only the neutral defect was calculated, though in a crystal with a gap a charged one may cost less."], "caution": "The crystal's structure or ground state is in some doubt; see the notes after the results.", "structure": {"cell": {"a": 7.741, "b": 12.34, "c": 6.576, "beta": 93}, "sites": [["K", "4e", 0, 0.1337, 0.25], ["Nb", "4e", 0, 0.5604, 0.25], ["S", "8f", 0.1017, 0.2636, 0.6548], ["S", "8f", 0.2112, 0.5123, 0.5131]], "relaxed_in": "r²SCAN+rVV10", "starting_structure": "a calculated one from the Alexandria database"}, "values": {"formation_energy_with_its_atom_put_in_its_element_eV": null, "element_as": null, "change_of_net_moment_muB": null}, "ground_state": {"method": "r²SCAN+rVV10", "program": "dft", "energy_above_hull_meV_per_atom": 62, "magnetic_order": "none"}, "notes_on_the_results": {"notes": ["Its energy isn't settled. Of the 45 atoms over 5.0 Å away, it moves 30 by more than the 0.5 Å that is allowed. The largest such move is S's 1.57 Å, so the supercell may be too small for it, or the crystal unstable. With the atom put back, the supercell doesn't return to the crystal's state, but stays 0.45 eV above it. In a supercell of 60 atoms that repeats every 10.4 Å, the calculation gave 4.51 eV for the vacancy, against bcc Nb (space group Im-3m). Relaxed again without the vacancy, the supercell stays 0.45 eV above the undistorted crystal, so the vacancy is set against the undistorted one, with only 0.05 eV taken off for that. The cell's net moment changed by 1.00 μB. A lone vacancy's energy in this crystal may be very different, so nothing here counts as a value. A learned potential (PET-OMat) gave DFT its first guess. Nine further starting structures for DFT had a new bond or two between the vacancy's anions, or one anion moved into the empty site. One of the first kind gave the lowest form.", "The remaining notes are on the crystal's structure and ground state.", "At its size, the gap in r²SCAN+rVV10 is typically 20 to 40% too narrow, by our tests, and can be under half the real one."]}, "run_times": {"this_property": ["The learned potential PET-OMat, relaxations of a supercell with a vacancy (59 atoms, 1 defect position): 90 s on 16 vCPUs (Intel Xeon).", "r²SCAN+rVV10 relaxation in a fixed cell, 25 runs (6 k-points): from 32 s (59 atoms, 10 steps) to 4.6 min (59 atoms, spin-polarised, 30 steps) on 16 vCPUs, summing to 49 min.", "r²SCAN+rVV10 single point, 28 runs: from 21 s to 2.4 min (both of those: 59 atoms, 6 k-points, spin-polarised) on 16 vCPUs, summing to 17 min.", "r²SCAN+rVV10 single point, 2 runs (12 atoms): 8 s (60 k-points) and 10 s (30 k-points) on 4 vCPUs.", "Together these used 18 vCPU-hours.", "Its runs, timed or not, include those on the perfect crystal, but not any shared ones behind its element's energy."]}}